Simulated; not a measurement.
{"formula": "Sc5Ge4", "space_group": "C2/m", "property": "magnetic ground state among collinear orders", "method": {"name": "r²SCAN", "program": "dft", "known_error": "On metals with no moment on V to Ni or in an f shell in our tests, it told rightly whether a magnet has a net moment or is an antiferromagnet in 4 of 7, gave moments to 7 of 18 that have no magnetic order, and made weak magnets' moments several times too large. Its competing phases and elements may have used any of our builds. Put on one zero, their energies agreed within 0.13 meV per atom in nine of ten, but about one magnetic run in fifty ended in another state."}, "notes": ["The moments are spins alone, and a site's is that within a sphere whose radius is about 0.4 of its atom's shortest bond.", "A label such as Sc1 counts that element's sites, in the structure's order.", "The polarisation is averaged over about 0.1 eV."], "caution": "Some of these results are doubtful; see the notes after them.", "values": {"magnetic_order": "ferromagnetic", "kind_of_order_is_decided_in_this_method": true, "net_moment_μB_per_formula_unit": 1.01, "magnetisation_T": 0.066, "site_moments_μB": {"Sc1": 0.22, "Sc2": -0.03, "Sc3": 0.18}, "spin_polarisation_at_fermi_level_percent": 14, "list_of_orders": [{"order": "parallel spins", "energy_meV_per_magnetic_atom": 0}, {"order": "spins opposed in half of the Sc1–Sc3 pairs at 3.40 Å (0.2 μB on only 2/3 of the Sc)", "energy_meV_per_magnetic_atom": 7.6}, {"order": "no moments", "energy_meV_per_magnetic_atom": 13.2}]}, "structure": {"cell": {"a": 10.14, "b": 4.078, "c": 9.277, "beta": 112.58}, "sites": [["Sc", "2a", 0, 0, 0], ["Sc", "4i", 0.0944, 0, 0.3899], ["Sc", "4i", 0.2449, 0, 0.8319], ["Ge", "4i", 0.3652, 0, 0.3903], ["Ge", "4i", 0.4537, 0, 0.1618]], "relaxed_in": "r²SCAN", "starting_structure": "a calculated one from the Alexandria database"}, "ground_state": {"method": "r²SCAN", "program": "dft", "energy_above_hull_meV_per_atom": 89}, "notes_on_the_results": {"notes": ["By their coarse meshes of k-points, the list's energies can be several meV off.", "The crystal lies 89 meV per atom above another structure of this formula, one from the Materials Project in space group Pnma.", "DFT often gives a metal weak moments that the real one lacks, so this one's may not be real.", "This is the lowest state found from 14 collinear starts. The list's distances and energies, per magnetic atom, are from rougher runs with fewer k-points, on the structure relaxed from parallel spins. With the full k-points, and relaxed only where that promised a gain, the best other state lies 7.5 meV per magnetic atom higher. The atoms that count as magnetic here are 3/5 of the Sc."]}}